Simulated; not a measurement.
{"formula": "Ag2CdGeTe3Se", "space_group": "Cm", "property": "point defect", "of": {"defect": "Ge vacancy"}, "method": {"name": "HSE06 supercell at one k-point, with the atoms held where r²SCAN+rVV10 left them after a search in PBEsol, and corrected for its size", "program": "VASP 6.6.1, with our DFT code for the band gap and the permittivities, our DFT code for the step to the valence-band top, and pydefect 0.10.1 for the correction", "known_error": "This sort of defect wasn't checked systematically, but donors' levels deeper than 0.1 eV were 0.3 eV from measured ones on average, and anion vacancies' 0.5 eV. Any check of this hybrid's levels against measurement, here or in the notes, used r²SCAN's step from the supercell's highest filled level to the valence-band top. None was repeated with the hybrid's own step, which is used here. That step is calculated in our DFT code, and is taken to be the same in VASP."}, "notes": ["The remaining notes are on the crystal's structure and ground state.", "The ground state's two gaps alone don't show whether spin–orbit coupling has inverted the bands.", "r²SCAN+rVV10 puts Cu's and Ag's filled d levels too high, so such a compound's gap is typically 0.6 to 1.1 eV too narrow, and can close.", "With spin–orbit coupling a gap in r²SCAN+rVV10 is usually too narrow, unless the bands are inverted, so it needn't be nearer the real one than the gap without."], "caution": "Some of these results are doubtful; see the notes after them.", "structure": {"cell": {"a": 8.714, "b": 8.848, "c": 7.561, "beta": 124.39}, "sites": [["Ag", "4b", 0, 0.2339, 0], ["Cd", "2a", 0.5094, 0, 0.4776], ["Ge", "2a", 0.0196, 0, 0.4802], ["Te", "2a", 0.6554, 0, 0.2217], ["Te", "4b", 0.1229, 0.234, 0.7317], ["Se", "2a", 0.1312, 0, 0.2537]], "relaxed_in": "r²SCAN+rVV10", "starting_structure": "a calculated one from the Open Quantum Materials Database"}, "values": {"host_band_gap_eV": 0.64, "stable_charges": null, "transition_levels": [{"charges": "+2/+1", "above_valence_band_eV": 0.34, "below_conduction_band_eV": 0.3}, {"charges": "+1/-1", "above_valence_band_eV": null, "below_conduction_band_eV": null}, {"charges": "-1/-2", "above_valence_band_eV": null, "below_conduction_band_eV": null}]}, "ground_state": {"method": "r²SCAN+rVV10", "program": "our DFT code", "energy_above_hull_meV_per_atom": 27, "magnetic_order": "none"}, "notes_on_the_results": {"notes": ["Charges from +2 to −4 were calculated, in a supercell of 48 atoms whose images lie 11.6 Å apart. There, at one mean-value k-point, away from Γ, VASP relaxed 48 defect structures with PBEsol, and then, with r²SCAN+rVV10, the best at each charge that the defect held. A relaxation stops, often at its first step in the second functional, once it is predicted to gain under 4 meV more in the first or 8 meV in the second, and that gain is counted. One that runs out of steps may have up to 50 meV left. The size correction (after Kumagai and Oba) uses a static permittivity of 11.3 to 12.0 by axis, from our DFT code's perturbation theory with r²SCAN. That functional gives this crystal a direct gap of only 0.30 eV, so the permittivity is a rough one, from a coarse k-mesh that avoids the points of high symmetry.", "VASP then ran HSE06 on six of the defect's structures and on the perfect cell, with the atoms held. Those are the states that were stable in r²SCAN or might become so, and the hybrid hasn't tested any other charge. The valence-band top is the perfect cell's highest level, moved by HSE06's own step from its k-point to the true top, and the gap of 0.6 eV is HSE06's by our DFT code. These values leave out spin–orbit coupling, which narrows the ground state's gap by 0.11 eV. The step from the perfect cell's highest filled level to the valence-band top is 0.38 eV, by two HSE06 runs in our DFT code on r²SCAN+rVV10's structures: the perfect supercell at its one k-point, and the crystal's own cell on a k-mesh. Having only one k-point shifts that level, usually downwards through the exact exchange, and counting the step from it cancels that error.", "The study in r²SCAN has these doubts. The closed shell at a charge of 0 came out unstable beside a stable open one, from whose structure it wasn't started. So a lower form or spin of it may have been missed, and its energy and levels aren't settled. That charge may be the lowest in mid-gap, so the energy there isn't settled. The hybrid ran only on its structures, so a level beside a charge of 0 isn't settled here either.", "A hybrid can put a charge's structures and spins in another order than r²SCAN+rVV10 does, and tends to favour bonds between anions. So any other one that r²SCAN+rVV10 had relaxed was to be repeated too, if by r²SCAN+rVV10's differences of energy it would come within 0.2 eV of being stable in HSE06, within 0.5 eV at a charge that HSE06 hadn't yet run, or within 0.8 eV where it has more such bonds than r²SCAN+rVV10's choice. That added two runs, at a charge of −2, but none of them changes the stable states.", "As the Fermi level rises through the gap, the defect's charge seems to go from +2 to +1, then −1, then −2. (+2/+1) lies 0.34 eV above the valence-band top and 0.30 eV below the conduction-band bottom. (+1/−1) isn't settled: at a charge of 0, a further electron may well be held like the one before it, but this method can't show by how much. Whatever that state's energy, the charges +1 and −1 cross 0.57 eV above the valence-band top and 0.07 eV below the conduction-band bottom, so the donor level is at least that deep. The charge of −1 may not be stable at all, since the state at a charge of 0 may lie lower. (−1/−2) isn't settled, and came out 0.63 eV above the valence-band top and 0.01 eV below the conduction-band bottom.", "At a charge of −2, its nearest Se (at first 2.40 Å away) moves by under 0.05 Å on average, and its 3 nearest Te (at first 2.61 Å away) move by 0.1 to 0.8 Å inwards, and two Te have formed a bond of 3.17 Å. At a charge of −1, with one unpaired electron and 39% of the atoms' spin on one Te, its nearest Se (at first 2.40 Å away) moves about 0.05 Å inwards, and its 3 nearest Te (at first 2.61 Å away) move by up to 0.9 Å inwards, and two Te have formed a bond of 3.18 Å. At a charge of +1, with one unpaired electron and 73% of the atoms' spin on one Se and two Te, one Te atom nearby moves 2.6 Å, into the empty site, and then has 1 Se at 2.76 Å and 2 Te at 2.83 to 2.86 Å. At a charge of +2, one Te atom nearby moves 2.4 Å, into the empty site, and then has 1 Se at 2.58 Å and 2 Te at 2.81 to 2.83 Å.", "At a charge of +2, 0 and −2 at least one starting structure didn't settle, or rearranged the whole cell, and is left out. At a charge of −2 or above, the vacancy's holes can bond the anions around it in many ways. So further starting structures brought those anions together, or moved one towards the empty site. The most promising new structures, if any, were also relaxed in r²SCAN+rVV10, and count where it finds them clearly lower. A still lower one isn't ruled out. That near the conduction-band bottom, and at so high a charge, (−1/−2) may not lie in the gap at all, given the error of the correction for the cell's size. Not every starting structure settled in the search for a distortion that traps a hole at a charge of −2, so a lower state at a charge of −1 may have been missed.", "These further numbers aren't settled. By HSE06's own states, at +2, +1, 0, −1, −2 and −3, (+1/0) lies 0.60 eV inside the conduction band.", "At a charge of +1 and +2 it has in effect become Te on Ge's site beside a vacancy of Te. No barrier to that change was calculated, so a plain vacancy may persist, with other levels. Only the nearest neighbours are listed, so longer bonds may be left out."]}, "run_times": {"this_property": ["Our DFT code, r²SCAN single point, 2 runs (8 atoms): 9 s (36 k-points) and 26 s (180 k-points) on 4 vCPUs (AMD EPYC).", "Our DFT code, r²SCAN single point with band energies (8 atoms, 100 k-points, bands at 147 k-points): 17 s on 16 vCPUs (AMD EPYC).", "Our DFT code, r²SCAN single point with band energies, 3 runs (8 atoms): from 18 s (75 k-points, bands at 4 k-points) to 22 s (100 k-points, bands at 30 k-points) on 4 vCPUs (AMD EPYC), summing to 59 s.", "Our DFT code, HSE06 single point with band energies, 2 runs (8 atoms, 75 k-points): 2.5 min (bands at 3 k-points) and 5.2 min (bands at 5 k-points) on 16 vCPUs (AMD EPYC).", "Our DFT code, HSE06 single point (8 atoms, 75 k-points): 2.1 min on 16 vCPUs (AMD EPYC).", "Our DFT code, r²SCAN DFPT permittivity and Born charges with their ground state (8 atoms, 32 k-points): 3.3 min on 16 vCPUs (AMD EPYC).", "Our DFT code, r²SCAN DFPT Γ-point phonons with their ground state (8 atoms, 32 k-points): 12 min on 16 vCPUs (AMD EPYC).", "pydefect, finite-size charge corrections, 52 runs: 2 to 5 s each on 4 vCPUs, summing to 2.3 min.", "Our DFT code, HSE06 single point of the perfect supercell for the step to the valence-band top (48 atoms, 1 k-point): 54 s on 16 vCPUs (Intel Xeon).", "Our DFT code, HSE06 single point with band edges for the step to the valence-band top (8 atoms, 100 k-points): 59 s on 16 vCPUs (Intel Xeon).", "Its runs, timed or not, include those on the perfect crystal, and the semilocal search for the defect's structures."]}}